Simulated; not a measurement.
{"formula": "Na2CeYF8", "space_group": "I-4m2", "property": "magnetic ground state among collinear orders", "method": {"name": "r²SCAN+U (U = 1 eV on Ce)", "program": "dft", "known_error": "On oxides and halides of Ce and uranium we have tested it on only two measured magnets, which are too few to give its error."}, "notes": ["The moments are spins alone, and a site's is that within a sphere whose radius is about 0.4 of its atom's shortest bond.", "The electrons with a U may settle in several states, and this is the lowest that a search found in this cell. The moment on Ce is the spin alone, without the orbital moment, which opposes the spin and is usually larger.", "In our tests on UO₂, CeO₂ and CeF₃, the gap in r²SCAN+U was about 1 to 3 eV too narrow (against the measured gaps in Chen and Kaltsoyannis, J. Phys. Chem. C 126, 11426, 2022; Lukens et al., Chemical Science, 2023; and Itoh et al., Journal of Luminescence, 2009)."], "caution": "Some of these results are doubtful; see the notes after them.", "structure": {"cell": {"a": 5.507, "c": 10.979}, "sites": [["Na", "2a", 0, 0, 0], ["Na", "2c", 0, 0.5, 0.25], ["Ce", "2b", 0, 0, 0.5], ["Y", "2d", 0, 0.5, 0.75], ["F", "16j", 0.2363, 0.2588, 0.6287]], "relaxed_in": "r²SCAN+U (U = 1 eV on Ce)", "starting_structure": "a calculated one from the Alexandria database"}, "values": {"magnetic_order": "ferromagnetic", "kind_of_order_is_decided_in_this_method": false, "net_moment_μB_per_formula_unit": 1.0, "magnetisation_T": 0.07, "site_moments_μB": {"Ce": 0.95}, "list_of_orders": [{"order": "spins opposed in all of the Ce–Ce pairs at 5.51 Å and half at 6.73 Å", "energy_meV_per_magnetic_atom": -0.2}, {"order": "spins opposed in none of the Ce–Ce pairs at 5.51 Å and all at 6.73 Å", "energy_meV_per_magnetic_atom": -0.1}, {"order": "parallel spins", "energy_meV_per_magnetic_atom": 0}, {"order": "spins opposed in half of the Ce–Ce pairs at 5.51 Å and half at 6.73 Å", "energy_meV_per_magnetic_atom": 0.2}]}, "ground_state": {"method": "r²SCAN+U", "program": "dft", "energy_above_hull_meV_per_atom": 27}, "notes_on_the_results": {"notes": ["By their coarse meshes of k-points, the list's energies can be several meV off.", "The lowest orders that were compared lie within 1 meV per magnetic atom of each other, so in this method the crystal would order only below about 10 K, if at all, unless other pairs of spins couple more strongly.", "The magnetic order is undecided, since the lowest states are too close to rank with confidence. One of them has opposed spins and no net moment, and the values are for another.", "This is the lowest state found from five collinear starts. The list's distances and energies, per Ce, are from rougher runs with fewer k-points, on the structure relaxed from parallel spins. With the full k-points, and relaxed only where that promised a gain, the best other state lies within 0.1 meV per Ce of it. The list leaves out the state without moments, which lies at +986."]}}